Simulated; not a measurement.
{"formula": "Ba5Sr", "space_group": "Cm", "property": "Bader charges", "method": {"name": "r²SCAN, with Bader's analysis of the density", "program": "our DFT code", "known_error": "In our tests on over 100 crystals, our DFT code's and VASP's mean charges of an element differed by 0.01 e in the median, and by about 0.3 e at most, in perchlorates, where our DFT code's match a calculation with all the electrons."}, "notes": ["Sites are numbered by element in the order of the structure's list, and are given only where an element's atoms differ by 0.05 e or more.", "A Bader charge is not an oxidation state: in a salt it's usually smaller, and in an alloy it also counts how the atoms share the space.", "Our own script averages the atoms' charges, and gives any maximum of the density on a bond between two like atoms of a non-metal or metalloid to those atoms.", "Electrons between the atoms, as in an electride, count as an atom's unless the density has a maximum there."], "caution": "The crystal's structure or ground state is in some doubt; see the notes after the results.", "structure": {"cell": {"a": 16.506, "b": 4.563, "c": 10.718, "beta": 103.99}, "sites": [["Ba", "2a", 0, 0, 0], ["Ba", "2a", 0.053, 0, 0.6034], ["Ba", "2a", 0.3291, 0, 0.6573], ["Ba", "2a", 0.3839, 0, 0.2729], ["Ba", "2a", 0.7212, 0, 0.9397], ["Sr", "2a", 0.6633, 0, 0.3277]], "relaxed_in": "r²SCAN", "starting_structure": "a calculated one from the Alexandria database"}, "values": {"mean_charges_e": {"Ba": 0.17, "Sr": -0.47}, "charges_of_unlike_sites_e": {"Ba1": 0.29, "Ba2": 0.25, "Ba3": 0.18, "Ba4": 0.12, "Ba5": 0.02}, "mean_basin_volumes_Å3": {"Ba": 61.6, "Sr": 73.9}, "electrons_outside_the_atoms_per_formula_unit": 0.39}, "ground_state": {"method": "r²SCAN", "program": "our DFT code", "energy_above_hull_meV_per_atom": 0, "magnetic_order": "ferromagnetic", "kind_of_order_is_decided_in_this_method": false}, "notes_on_the_results": {"notes": ["The density has maxima away from the nuclei, whose 0.39 electrons per formula unit belong to no atom.", "The basins leave out 2% of the cell, where the density is under 0.001 electrons per bohr³ or belongs to no atom.", "The remaining notes are on the crystal's structure and ground state.", "The magnetic order is undecided, since no order with opposed spins was tried. DFT often gives a metal weak moments that the real one lacks, so this one's may not be real."]}, "run_times": {"this_property": ["Our DFT code, r²SCAN single point with Bader charges (6 atoms, 240 k-points, spin-polarised): 3.9 min on 16 vCPUs (AMD EPYC)."]}}